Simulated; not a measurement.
{"guest": "P", "face": "MnP-type RhSi(011)", "about": "P in place of Si, from the face inwards. That bears on whether it gathers at the face of a growing film of RhSi, or is buried in it. The face was cut from the crystal with a = 5.57, b = 3.11, c = 6.39 Å, with Si outermost.", "method": "Plane-wave PAW DFT in VASP 6.6.1, with its usual datasets at 450 eV. rev-vdW-DF2 made the structures, from the proposals of the learned potential PET-MAD. RPBE, BEEF-vdW and r²SCAN+rVV10 are single points on those, with all lengths scaled to each one's own lattice. The face is an ideal one, in a small cell with no other defect, and energies are electronic unless they say otherwise. The slab is Rh32Si32, 9.8 Å thick with its lowest 20 atoms held, in a cell of 0.79 nm² by 23.6 Å. Its k-mesh is 3×3 for structures and 4×4 shifted for energies, which are extrapolated from a Gaussian smearing of 0.2 eV, and have a dipole correction. The slab's runs have no spin, and each state was tested for a magnet from one start in rev-vdW-DF2. Against rev-vdW-DF2's, lengths are +0.8% in RPBE, +0.5% in BEEF-vdW, -0.5% in r²SCAN+rVV10. The guest is counted from PH3 less 3/2 H2, in the gas, and the atom that it replaces from solid Si, which needn't be in equilibrium with this compound.", "search": "One Si atom was replaced in each of 4 of its planes. At each site, PET-MAD relaxed 32 starts up to 1.5 Å off the site, and DFT the lowest one or two that stayed within 2.4 Å of it and left the other atoms on theirs. Any structure in which whole planes of the film had slid was set aside, even if lower, since these values are for the unfaulted film. The guest may be lower between the atoms, on top of the face, or where a neighbour has filled the site, none of which is sought here, and nor is any barrier.", "known_errors": ["Our check against measurements, mostly quoted ones, had only lone atoms in pure metals, with no halogen and only two on a lattice site. It added the interstitials' zero-point energies. For the deepest H's energy against the enthalpy of solution in the bulk, in 14 cases (H), rev-vdW-DF2 was off by a mean 0.11 eV (24% of their mean size), and by 21% in the changes between them, which met our mark. The first figure is 42% in RPBE, 52% in BEEF-vdW and 23% in r²SCAN+rVV10. For the face's state against the deepest, beside the enthalpy of segregation, in 15 cases (C, S, Si and H), rev-vdW-DF2 was off by a mean 0.29 eV (23% of their mean size), and by 56% in the changes between them, which missed our mark. The first figure is 25% in RPBE, 25% in BEEF-vdW and 30% in r²SCAN+rVV10. Those on a lattice site were off by 0.70 eV (50%) and 0.75 eV (79%), against measurements that we had marked beforehand as weak.", "In random samples, the differences between a case's states and tops moved by a mean 0.01 eV (1% of their mean size) and at most 0.10 eV, in 174 cases, with two more k-points each way in rev-vdW-DF2. Lone atoms' formation energies then moved by a mean 0.01 eV (1% of their mean size) and at most 0.14 eV, in 171 cases. The Bader charges' grid wasn't tested.", "Our DFT code, a second code with its own datasets, differed on the energies between states and tops by a mean 0.02 eV (1% of their mean size) and at most 0.14 eV, in 122 cases, and in r²SCAN+rVV10 by a mean 0.02 eV (1% of their mean size) and at most 0.15 eV, in 122 cases. It didn't repeat the formation energies.", "On lattice sites, a larger slab moved those differences in rev-vdW-DF2 by a mean 0.11 eV (13% of their mean size) and at most 0.53 eV, in 18 cases, and the formation energies by a mean 0.09 eV (5% of their mean size) and at most 0.59 eV, in 20 cases.", "Between the atoms, a larger slab moved those differences in rev-vdW-DF2 by a mean 0.08 eV (4% of their mean size) and at most 0.37 eV, in 9 cases, and the formation energies by a mean 0.05 eV (4% of their mean size) and at most 0.20 eV, in 9 cases.", "With three times the starts, on the same potential, 1 of 119 states and 1 of 15 tops were new or over 0.05 eV lower."], "sites": [{"site_under_the_outermost_atoms_Å": 0.0, "the_guest_lies": "in the site", "formation_energy_eV": {"rev-vdW-DF2": -0.36, "RPBE": 0.06, "BEEF-vdW": -0.25, "r²SCAN+rVV10": -0.25, "range": "0.42 eV, 183% of their mean size", "signs": "differ"}, "energy_over_that_at_4.2_Å_eV": {"rev-vdW-DF2": -0.2, "RPBE": -0.27, "BEEF-vdW": -0.26, "r²SCAN+rVV10": -0.22, "range": "0.07 eV, 29% of their mean size", "signs": "agree"}, "in_rev-vdW-DF2": {"move_off_the_site_Å": 0.13, "height_over_the_clean_face's_outermost_atoms_Å": 0.13, "nearest_neighbours_Å": {"Rh": [2.37, 2.37, 2.39, 2.39], "Si": [2.56]}, "bader_charge_e": -0.06, "largest_move_of_a_film_atom_Å": 0.1, "it_and_its_neighbours_Å": "P 0.00 0.00 0.13; Rh -2.24 0.46 -0.50; Rh 1.01 -1.97 -0.72; Rh -0.12 2.23 -0.71; Rh 2.25 0.49 -0.50; Si -1.30 -1.61 -1.39"}}, {"site_under_the_outermost_atoms_Å": 1.4, "the_guest_lies": "in the site", "formation_energy_eV": {"rev-vdW-DF2": -0.32, "RPBE": 0.17, "BEEF-vdW": -0.16, "r²SCAN+rVV10": -0.2, "range": "0.49 eV, 231% of their mean size", "signs": "differ"}, "energy_over_that_at_4.2_Å_eV": {"rev-vdW-DF2": -0.16, "RPBE": -0.16, "BEEF-vdW": -0.17, "r²SCAN+rVV10": -0.17, "range": "0.01 eV, 6% of their mean size", "signs": "agree"}, "in_rev-vdW-DF2": {"move_off_the_site_Å": 0.07, "height_over_the_clean_face's_outermost_atoms_Å": -1.34, "nearest_neighbours_Å": {"Rh": [2.37, 2.37, 2.42, 2.44, 2.44, 2.59], "Si": [2.53, 2.89]}, "bader_charge_e": -0.11, "largest_move_of_a_film_atom_Å": 0.07, "it_and_its_neighbours_Å": "P 0.00 0.00 -1.34; Rh -2.25 -0.47 -0.76; Rh 0.13 -2.23 -0.52; Rh 2.31 -0.35 -0.72; Rh -0.96 2.09 -0.53; Rh 1.06 0.53 -3.47; Si 1.30 1.67 0.05; Rh -1.06 -1.32 -3.30; Si 0.12 2.62 -2.56"}}, {"site_under_the_outermost_atoms_Å": 2.6, "the_guest_lies": "in the site", "formation_energy_eV": {"rev-vdW-DF2": -0.03, "RPBE": 0.47, "BEEF-vdW": 0.16, "r²SCAN+rVV10": 0.11, "range": "0.50 eV, 260% of their mean size", "signs": "too near zero to tell"}, "energy_over_that_at_4.2_Å_eV": {"rev-vdW-DF2": 0.13, "RPBE": 0.14, "BEEF-vdW": 0.14, "r²SCAN+rVV10": 0.14, "range": "0.01 eV, 7% of their mean size", "signs": "agree"}, "in_rev-vdW-DF2": {"move_off_the_site_Å": 0.03, "height_over_the_clean_face's_outermost_atoms_Å": -2.56, "nearest_neighbours_Å": {"Rh": [2.31, 2.4, 2.4, 2.41, 2.44, 2.46], "Si": [2.69]}, "bader_charge_e": 0.08, "largest_move_of_a_film_atom_Å": 0.08, "it_and_its_neighbours_Å": "P 0.00 0.00 -2.56; Rh 0.22 1.17 -0.58; Rh -1.03 -1.29 -0.82; Rh -0.96 2.07 -3.30; Rh 0.09 -2.28 -3.32; Rh 2.21 -0.44 -3.49; Rh -2.25 -0.42 -3.48; Si 1.28 1.66 -4.26"}}, {"site_under_the_outermost_atoms_Å": 4.2, "the_guest_lies": "in the site", "formation_energy_eV": {"rev-vdW-DF2": -0.16, "RPBE": 0.33, "BEEF-vdW": 0.02, "r²SCAN+rVV10": -0.03, "range": "0.49 eV, 363% of their mean size", "signs": "differ"}, "in_rev-vdW-DF2": {"move_off_the_site_Å": 0.06, "height_over_the_clean_face's_outermost_atoms_Å": -4.23, "nearest_neighbours_Å": {"Rh": [2.37, 2.38, 2.41, 2.44, 2.45, 2.5], "Si": [2.7, 2.74]}, "bader_charge_e": -0.02, "largest_move_of_a_film_atom_Å": 0.08, "it_and_its_neighbours_Å": "P 0.00 0.00 -4.23; Rh -0.12 -1.22 -6.26; Rh 0.95 -2.06 -3.49; Rh -0.11 2.30 -3.52; Rh 2.22 0.45 -3.32; Rh -2.22 0.46 -3.31; Rh 1.16 1.27 -6.04; Si -1.29 -1.64 -2.51; Si -2.38 -0.79 -5.34"}}], "run_times": ["rev-vdW-DF2 single points on a crystal at several volumes in VASP, 2 runs (2 to 8 atoms): 395 to 872 s each on 16 vCPUs (AMD EPYC).", "RPBE single points on a crystal at several volumes in VASP, 2 runs (2 to 8 atoms): 23 to 295 s each on 16 vCPUs (AMD EPYC).", "BEEF-vdW single points on a crystal at several volumes in VASP, 2 runs (2 to 8 atoms): 395 to 846 s each on 16 vCPUs (AMD EPYC).", "r²SCAN+rVV10 single points on a crystal at several volumes in VASP, 2 runs (2 to 8 atoms): 367 to 819 s each on 16 vCPUs (AMD EPYC).", "a search with the learned potential PET-MAD, 5 runs (64 atoms): 43 to 65 s each on 16 vCPUs (AMD EPYC).", "rev-vdW-DF2 relaxation of a slab in VASP, with the learned potential PET-MAD choosing the steps, 6 runs (64 atoms): 779 to 1,209 s each on 16 vCPUs (AMD EPYC, Intel Xeon).", "rev-vdW-DF2 single point on a slab in VASP, with Bader's charges by critic2, 5 runs (64 atoms): 640 to 755 s each on 16 vCPUs (AMD EPYC, Intel Xeon).", "RPBE, BEEF-vdW and r²SCAN+rVV10 single points on a slab in VASP, 5 runs (64 atoms): 1,935 to 3,916 s each on 16 vCPUs (AMD EPYC, Intel Xeon).", "rev-vdW-DF2 test for spin in VASP, 5 runs (64 atoms): 1,570 to 7,135 s each on 16 vCPUs (AMD EPYC, Intel Xeon).", "rev-vdW-DF2 relaxation of a molecule, and its single points in four functionals, in VASP, 2 runs (2 to 4 atoms): 132 to 197 s each on 16 vCPUs (AMD EPYC)."]}